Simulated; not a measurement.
{"formula": "ScMgPdGa", "space_group": "F-43m", "property": "core-level binding energy in X-ray photoemission", "of": {"line": "Mg 2p3/2"}, "method": {"name": "HSE06 without the valence electrons' spin–orbit coupling, with a core electron lifted to the Fermi level on one atom in a supercell of 32 atoms, and the valence electrons relaxed (ΔSCF)", "program": "dft", "known_error": "In our tests without moments, this calculation in HSE06 missed 25 measured lines of B to Ti by 0.45 eV on average, mostly on the low side."}, "notes": ["The energies are the calculation's own, with no measured line to set their scale. In the supercell, the DFT code's search for a lower state of the electrons was off. Satellites, vibrations and surfaces are left out."], "values": {"binding_energy_from_the_fermi_level_eV": 49.17, "counted_from": "the Fermi level"}, "structure": {"cell": {"a": 6.53}, "sites": [["Sc", "4a", 0, 0, 0], ["Mg", "4b", 0.5, 0.5, 0.5], ["Pd", "4c", 0.25, 0.25, 0.25], ["Ga", "4d", 0.75, 0.75, 0.75]], "relaxed_in": "r²SCAN", "starting_structure": "a calculated one from the Alexandria database"}, "ground_state": {"method": "r²SCAN", "program": "dft", "energy_above_hull_meV_per_atom": 45, "magnetic_order": "none"}, "notes_on_the_results": {"notes": ["The same calculation in plain r²SCAN gives 50.53 eV. Part of that difference is the core's own, and alike in all of the element's crystals."]}, "run_times": {"this_property": ["HSE06 single point (4 atoms, 8×8×8 k-mesh): 10 s on 16 vCPUs (AMD EPYC).", "HSE06 ΔSCF core-level binding energy from a ground state and a spin-polarised core-hole run (32 atoms, 4×4×4 k-mesh): 70 min on 16 vCPUs (Intel Xeon).", "r²SCAN single point (4 atoms, 8×8×8 k-mesh): 7 s on 4 vCPUs (Intel Xeon).", "r²SCAN ΔSCF core-level binding energy from a ground state and a spin-polarised core-hole run (32 atoms, 4×4×4 k-mesh): 1.9 min on 16 vCPUs (Intel Xeon).", "Together these used 19 vCPU-hours."]}}